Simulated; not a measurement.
{"formula": "YNiB4", "space_group": "Pbam", "property": "relaxed structure and formation energy", "method": {"name": "r²SCAN", "program": "dft", "known_error": "On alloys and other crystals with few anions or none in our tests, it missed measured formation enthalpies by 0.05 eV per atom and volumes by 1.5% on average. Its competing phases and elements may have used any of our builds. Put on one zero, their energies agreed within 0.13 meV per atom in nine of ten, but about one magnetic run in fifty ended in another state."}, "notes": ["A learned potential took the relaxation's first steps, and DFT finished it. No distortion of lower symmetry was looked for, except any that an order of spins or orbitals brings, so the crystal may be unstable against one.", "The hull is built from a list of measured and predicted phases of these elements, in the same method. Most of those were relaxed by a learned potential and then loosely by DFT, which in a few left the potential's cell as it was.", "In our tests the cohesive energies of 22 transition metals missed by 0.4 eV per atom on average, and a compound carries its elements' errors in proportion.", "The states at the Fermi level are averaged over about 0.1 eV.", "A label such as B1 counts that element's sites, in the structure's order.", "The formation energy is relative to hcp Y (ferromagnetic in r²SCAN, unlike the real metal; the moments lower that metal by about 40 meV per Y atom), ferromagnetic fcc Ni and α-rhombohedral B."], "values": {"formation_energy_eV_per_atom": -0.568, "energy_above_hull_meV_per_atom": 63, "cohesive_energy_eV_per_atom": 6.16, "band_gap_eV": 0.0, "states_at_fermi_level_per_eV_per_atom": 0.29, "unenhanced_sommerfeld_coefficient_mJ_per_K2_per_mol_of_atoms": 0.67, "density_g_per_cm3": 5.5, "volume_Å3_per_atom": 9.61, "magnetic_order": "none", "dimensions_of_bonding": 3, "is_polar": false, "nearest_neighbours_Å": {"B–B": 1.71, "Ni–B": 2.22, "Y–B": 2.58}, "neighbours": {"Y": "14 B at 2.58 to 2.73 Å, 4 Ni (2 at 3.00 and 2 at 3.07 Å) and 2 Y at 3.41 Å", "Ni": "10 B at 2.22 to 2.30 Å, 1 Ni at 2.55 Å and 4 Y (2 at 3.00 and 2 at 3.07 Å)", "B1": "3 B (1 at 1.73, 1 at 1.80 and 1 at 1.84 Å), 2 Ni at 2.26 Å and 4 Y (2 at 2.65 and 2 at 2.73 Å)", "B2": "3 B (1 at 1.71 and 2 at 1.73 Å), 4 Ni (2 at 2.29 and 2 at 2.30 Å) and 2 Y at 2.58 Å", "B3": "3 B (1 at 1.73, 1 at 1.79 and 1 at 1.81 Å), 2 Ni at 2.26 Å and 4 Y (2 at 2.68 and 2 at 2.71 Å)", "B4": "3 B (1 at 1.79, 1 at 1.80 and 1 at 1.84 Å), 2 Ni at 2.22 Å and 4 Y (2 at 2.68 and 2 at 2.71 Å)"}, "lowest_mixture_of_other_formulas": [{"formula": "YB4", "space_group": "P4/mbm", "share_of_atoms": 0.513, "formation_energy_eV_per_atom": -0.66, "structure_is_from": "the Materials Project"}, {"formula": "YNi12B6", "space_group": "R-3m", "share_of_atoms": 0.244, "formation_energy_eV_per_atom": -0.398, "structure_is_from": "the Materials Project"}, {"formula": "Y4NiB14", "space_group": "P4/mnc", "share_of_atoms": 0.244, "formation_energy_eV_per_atom": -0.675, "structure_is_by_analogy": true}], "energy_above_that_mixture_meV_per_atom": 32}, "structure": {"cell": {"a": 5.903, "b": 11.448, "c": 3.413}, "sites": [["Y", "4g", 0.1268, 0.1503, 0], ["Ni", "4g", 0.133, 0.412, 0], ["B", "4h", 0.0216, 0.6903, 0.5], ["B", "4h", 0.1127, 0.5467, 0.5], ["B", "4h", 0.1388, 0.9667, 0.5], ["B", "4h", 0.2167, 0.8156, 0.5]], "relaxed_in": "r²SCAN", "before_relaxation": {"source": "a guess, made by putting other elements into another crystal's structure, and relaxing or resizing it with learned potentials", "space_group": "Pbam", "cell": {"a": 5.905, "b": 11.445, "c": 3.413}, "sites": [["Y", "4g", 0.1277, 0.1499, 0], ["Ni", "4g", 0.1332, 0.4118, 0], ["B", "4h", 0.0232, 0.6911, 0.5], ["B", "4h", 0.1121, 0.5471, 0.5], ["B", "4h", 0.1391, 0.9678, 0.5], ["B", "4h", 0.2163, 0.8159, 0.5]]}}, "notes_on_the_results": {"notes": ["The crystal lies 63 meV per atom above another structure of this formula, one from the Materials Project in space group I4/mmm. That structure has a formation energy of −0.631 eV per atom and 10.0 Å³ per atom, and is listed with 24 atoms in its primitive cell. On its own mesh of k-points, that structure's gap is zero in r²SCAN. The Materials Project or the COD lists a sample in that space group.", "The relaxed crystal is itself among the listed phases, one built by analogy with a form of TmNiB₄.", "No lower state came from starting with parallel or opposed spins."]}, "run_times": {"relaxation_and_ground_state": ["The learned potential PET-OMat, first guess at the structure, which DFT may not use (24 atoms): 8 s on 4 vCPUs (Intel Xeon).", "r²SCAN single point, 3 runs (24 atoms): from 20 s (150 k-points, light settings) to 28 s (144 k-points, light settings) on 4 vCPUs (Intel Xeon), summing to 75 s.", "r²SCAN single point, 9 runs: from 7 s (24 atoms, 150 k-points, spin-polarised, light settings) to 19 s (48 atoms, 72 k-points, spin-polarised, light settings) on 16 vCPUs, summing to 2.0 min.", "r²SCAN relaxation (24 atoms, 180 k-points, 6 steps): 9 s on 16 vCPUs (AMD EPYC).", "r²SCAN single point with band energies (24 atoms, 216 k-points, bands at 176 k-points): 23 s on 16 vCPUs (Intel Xeon).", "Together these used 46 vCPU-minutes."]}}